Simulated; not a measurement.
{"formula": "BAs0.923N0.077", "space_group": "F-43m", "property": "random alloy", "of": {"alloy": "BAs1-xNx", "x": 0.077}, "method": {"name": "r²SCAN on a special quasirandom cell of 130 atoms, at 0 K and without the entropy of mixing; the gap is HSE06's without spin–orbit coupling, self-consistent on one k-point, plus what a dense mesh adds in the end members, and with degenerate band edges averaged", "program": "The DFT code, and icet 4.0 for the arrangement", "known_error": "In our tests on 14 alloys of tetrahedral semiconductors, the gap (with spin–orbit coupling, where that was calculated) was on average 0.2 eV narrower than the measured one (mostly at low temperature)."}, "notes": ["In our tests two codes' mixing energies differed by up to 1.3 meV per atom, which here would be 0.04 eV in the interaction parameter.", "The distances are means over each shared site's 4 nearest atoms.", "Our list of phases has no other structure of this formula, so none was compared."], "structure": {"cell": {"a": 4.714}, "sites": [["B", "4a", 0, 0, 0], [{"As": 0.923, "N": 0.077}, "4c", 0.25, 0.25, 0.25]], "relaxed_in": "r²SCAN", "starting_structure": "one between the relaxed BAs and BN, both begun in the structure of BAs, which is a measured one from the Crystallography Open Database"}, "values": {"band_gap_eV": 1.46, "band_gap_with_spin_orbit_eV": 1.39, "gap_type": null, "bowing_at_this_x_eV": null, "end_members_gaps_in_this_structure_eV": {"BAs": 1.83, "BN": 5.79}, "mixing_energy_meV_per_atom": 131.2, "interaction_parameter_eV_per_shared_site": 3.696, "formation_energy_eV_per_atom": -0.066, "density_g_per_cm3": 5.14, "volume_Å3_per_atom": 13.09, "volume_above_vegards_law_percent": 1.3, "mean_nearest_neighbour_distances_Å": {"B–As": 2.07, "B–N": 1.77}}, "ground_state": {"method": "r²SCAN", "program": "dft", "energy_above_hull_meV_per_atom": 153}, "notes_on_the_results": {"notes": ["The conduction bottom has only 14% of its weight at X, unlike an end member's, so the gap counts as neither direct nor indirect. It may be narrower in a larger cell.", "The gap with spin–orbit coupling is HSE06's, less the 0.07 eV that the coupling takes from r²SCAN's gap in this cell.", "The bowing has no value, since a band edge is unlike the end members'. Taken as they stand, the gaps would give 12.65 eV.", "That figure is of the gap from Γ to X, which is 2.07 eV in BAs and 5.79 in BN.", "Among measured and predicted phases the hull is of B6As (R-3m), As and BN (P6_3/mmc), and lies 22 meV per atom below the end members in this structure, from which the mixing energy is taken.", "The structure is the supercell's average, in BAs's symmetry, and the atoms lie up to 0.67 Å from its sites. A learned potential took the relaxation's first steps, and DFT finished it.", "The formation energy is relative to α-rhombohedral B, black As (not its usual form) and N₂ molecules."]}, "run_times": {"this_property": ["r²SCAN single point, 6 runs (2 atoms): from 1 s (11×11×11 k-mesh) to 4 s (520 k-points) on 4 vCPUs, summing to 12 s.", "r²SCAN relaxation, 2 runs (2 atoms): 2 s (7×7×7 k-mesh, 3 steps) and 2 s (9×9×9 k-mesh, 4 steps) on 4 vCPUs.", "r²SCAN relaxation (130 atoms, 2×2×2 k-mesh, 7 steps): 14 min on 16 vCPUs (Intel Xeon).", "r²SCAN single point with band energies, 6 runs (2 atoms): from 1 s (7×7×7 k-mesh, bands at 8 k-points) to 2 s (65 k-points, bands at 4 k-points) on 4 vCPUs, summing to 8 s.", "r²SCAN single point with band energies (130 atoms, 1 k-point, bands at 19 k-points): 6.6 min on 16 vCPUs (AMD EPYC).", "The learned potential PET-MAD, first guess at the structure, which DFT may not use (2 atoms): 12 s on 4 vCPUs (Intel Xeon).", "The learned potential PET-MAD, relaxations of the shaken end members, with the choice of their supercell (130 atoms): 47 s on 4 vCPUs (Intel Xeon).", "HSE06 single point with band energies, 4 runs (2 atoms, bands at 4 k-points): from 3 s (65 k-points) to 14 s (8×8×8 k-mesh) on 16 vCPUs (AMD EPYC), summing to 35 s.", "icet and the learned potential PET-MAD, search for a special quasirandom structure, and its relaxation to start DFT from (130 atoms): 74 s on 4 vCPUs (AMD EPYC).", "r²SCAN+SOC single point with band energies, 2 runs (2 atoms, 65 k-points, bands at 4 k-points): 2 to 5 s each on 4 vCPUs (Intel Xeon).", "r²SCAN+SOC single point with band energies (130 atoms, 1 k-point, bands at 2 k-points): 45 min on 16 vCPUs (AMD EPYC).", "HSE06 single point with unfolded bands (130 atoms, 1 k-point, bands at 4 k-points): 33 min on 16 vCPUs (AMD EPYC).", "Together these used 27 vCPU-hours.", "Its runs, timed or not, include those on its pure end members."]}}